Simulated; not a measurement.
{"molecule": "SiMe3Et", "what": "The cross section and rate for the ionisation of ethyltrimethylsilane by electrons, with its polarisability, in the gas", "formula": "C5H14Si", "ligands": {"Me": "methyl", "Et": "ethyl"}, "about": "Each species is calculated as one molecule in vacuum, in its lowest form found. Molecules are chosen to fill series, and some have never been made.", "series": ["The ions of MMe3Et, in the gas", "The ions of SiEtX3, in the gas", "The ions of SiMe3X, in the gas", "The ions of SiMeₙEt, in the gas", "The ions of SiMe₄₋ₙEtₙ, in the gas"], "method": {"structure": "The lowest form found of the neutral, a singlet, from starts that the learned potential OrbMol-v2 proposed. It was relaxed in ωB97X-D3(BJ), in PySCF.", "cross_section": "The binary-encounter-Bethe (BEB) model of Kim and Rudd (Phys. Rev. A 50, 3954), a formula with no fitted constant, on the binding and kinetic energies of Hartree–Fock orbitals from PySCF 2.15.1. Those are in def2-TZVP. The level with the largest share (98%) of the orbital that ωB97X-D3(BJ)'s ion lacks is moved to ωB97M-V's vertical ionisation energy, as is any that lies above that, and the others keep Hartree–Fock's energies, which are often too deep. The rates depend strongly on those levels, so they're rougher than the peak. It's the total over all the ions that a collision gives, but leaves out excitation followed by autoionisation. Orbitals of like energies are listed together. Atoms beyond Ne have that basis uncontracted, and SBKJC core potentials, after Huo and Kim (Chem. Phys. Lett. 319, 576). Ionisation from those cores is left out.", "on_G₀W₀'s_levels": "The same sum, on ωB97X-D3(BJ)'s orbitals in that basis, with their binding energies from PySCF's G₀W₀ (density-fitted, by analytic continuation), and with no level moved. Each estimates a band of the photoelectron spectrum, without spin–orbit coupling, though beyond about 20 eV a real band often breaks up into satellites. Levels that DFT puts deeper than 40 eV only keep DFT's energies, and are marked so. A level's make-up is Löwdin's, in the free atoms' orbitals.", "dipole_and_polarisability": "ωB97M-V without its VV10 term, in PySCF, with all electrons in x2c-TZVPPall and diffuse functions. The polarisability is the electronic part alone, from the dipole in small static fields."}, "checks_against_measurements": ["On 13 measured peak cross sections of main-group molecules (etchants, CO2 and halides of Si, Ga, Ge and Sn), BEB on Hartree–Fock's levels is off by a mean of 1.54 Å² (20.6%), and it misses the limits that were set beforehand (20% in values, 50% in their differences, and 85% of those with the right sign). Its mean signed error is -9.8%, and its largest is 3.71 Å². Its differences between related molecules are 38% off, and 10 of the 11 that are clearly not zero have the right sign. On those 13, BEB on G₀W₀'s levels is off by 22.7%, and misses the limits too. On 7 more (alcohols, oxides of nitrogen and C2H2), which are too few to judge, the two are off by 12.5% and 20.6%, or 16.1% and 19.5% with a rough value for SiMe4.", "The rates, and the cross sections away from the peak, aren't checked.", "On 240 measured photoelectron bands up to 20 eV, of 50 small closed-shell molecules with no metal (matched in order), G₀W₀ is off by a mean of 0.24 eV (1.6%) and at most 1.0 eV, which passes the limit of 3% that was set beforehand. On 58 measured first bands of closed shells, many with heavy atoms, G₀W₀ is off by a mean of 0.15 eV (1.3%) and at most 0.5 eV, which passes the limit of 3% that was set beforehand. Radicals' aren't checked.", "On 16 measured polarisabilities (of hydrides, halides, three metallocenes and OsO4), ωB97M-V is off by a mean of 0.31 Å³ (3.6%), which passes the limit of 6% that was set beforehand, as do its trends. It had no case like this one, so this counts as unchecked."], "vertical_ionisation_energy_eV": {"ωB97M-V": 9.93, "PBE0-D3(BJ)": 9.67, "r²SCAN-D4": 9.5, "B2GP-PLYP-D3(BJ)": 9.91, "CCSD(T)": 10.06}, "Hartree–Fock_orbitals_[binding_eV,kinetic_eV,electrons]": [[11.0, 29.8, 2, "moved to the ionisation energy"], [11.5, 29.0, 4], [13.2, 27.6, 2], [13.7, 30.8, 2], [14.4, 26.3, 6], [15.0, 24.8, 4], [15.2, 24.1, 2], [15.7, 22.8, 2], [16.3, 23.3, 2], [17.1, 20.9, 2], [22.6, 32.8, 2], [24.9, 32.9, 4], [26.0, 29.7, 2], [27.6, 32.3, 2], [304.8, 435.9, 10]], "BEB_cross_section_Å²": {"10 eV": 0.01, "12 eV": 0.39, "15 eV": 1.73, "20 eV": 5.9, "30 eV": 11.8, "50 eV": 16.7, "70 eV": 17.6, "100 eV": 16.9, "200 eV": 13.2, "500 eV": 7.63, "1000 eV": 4.59}, "its_peak": {"eV": 72, "Å²": 17.6}, "BEB_rate_coefficient_for_Maxwellian_electrons_m³_per_s": {"kT = 2 eV": {"value": 2.9e-16, "with_the_methods'_highest_and_lowest_ionisation_energies": [2.8e-16, 3.3e-16]}, "kT = 3 eV": {"value": 2.7e-15, "with_the_methods'_highest_and_lowest_ionisation_energies": [2.7e-15, 2.9e-15]}, "kT = 5 eV": {"value": 2e-14, "with_the_methods'_highest_and_lowest_ionisation_energies": [2e-14, 2.1e-14]}, "kT = 10 eV": {"value": 1.2e-13, "with_the_methods'_highest_and_lowest_ionisation_energies": [1.1e-13, 1.2e-13]}}, "on_G₀W₀'s_levels": {"G₀W₀_levels_[binding_eV,kinetic_eV,electrons,make-up]": [[10.3, 30.4, 2, "65% C 2p"], [10.8, 29.6, 4, "70% C 2p"], [12.5, 28.2, 2, "52% C 2p, 45% H 1s"], [12.9, 31.2, 2, "71% C 2p, 25% H 1s"], [13.6, 27.0, 6, "59% C 2p, 38% H 1s"], [14.0, 26.3, 2, "63% C 2p, 33% H 1s"], [14.3, 24.3, 4, "60% C 2p, 34% H 1s"], [14.7, 23.0, 2, "61% C 2p, 28% H 1s"], [15.2, 23.6, 2, "64% C 2p, 30% H 1s"], [15.8, 21.3, 2, "62% C 2p"], [20.2, 33.6, 2, "39% C 2s, 35% H 1s"], [22.0, 33.8, 4, "51% C 2s, 37% H 1s"], [22.8, 30.4, 2, "50% C 2s, 33% H 1s"], [24.0, 32.5, 2, "58% C 2s, 28% H 1s"], [278.9, 435.5, 10, "99% C 1s", "DFT's"]], "BEB_cross_section_Å²": {"12 eV": 0.5, "15 eV": 2.38, "20 eV": 7.11, "30 eV": 13.7, "50 eV": 18.6, "70 eV": 19.4, "100 eV": 18.6, "200 eV": 14.4, "500 eV": 8.25, "1000 eV": 4.95}, "its_peak": {"eV": 69, "Å²": 19.4}, "BEB_rate_coefficient_for_Maxwellian_electrons_m³_per_s": {"kT = 2 eV": 3.6e-16, "kT = 3 eV": 3.4e-15, "kT = 5 eV": 2.5e-14, "kT = 10 eV": 1.3e-13}, "agreement": "Its first level, at 10.28 eV, is 4% above ωB97M-V's vertical ionisation energy. Its peak is 11% above that on Hartree–Fock's levels, and its rate at kT = 3 eV is 24% above theirs."}, "in_ωB97M-V": {"dipole_moment_D": 0.07, "mean_polarisability_Å³": 13.4}, "atoms_in_ωB97X-D3(BJ)_Å": "Si 0.000 0.000 0.000; C 1.333 -1.227 -0.486; H 2.280 -0.710 -0.710; H 1.526 -1.946 0.327; H 1.046 -1.800 -1.382; C 0.564 0.975 1.499; H 1.493 1.529 1.287; H 0.757 0.309 2.356; H -0.201 1.707 1.807; C -0.311 1.174 -1.429; H -0.620 0.631 -2.337; H -1.105 1.898 -1.183; H 0.599 1.744 -1.675; C -2.155 -1.760 -0.721; C -1.584 -0.918 0.426; H -1.436 -2.528 -1.052; H -3.082 -2.282 -0.433; H -2.390 -1.136 -1.599; H -2.331 -0.176 0.761; H -1.384 -1.557 1.304", "run_times": ["ωB97X-D3(BJ) relaxations of a neutral species, with its vibrations, and its single points in four functionals and with spin–orbit coupling, and its ions at that structure, its Hartree–Fock orbitals and its dipole in small fields, in PySCF (20 atoms): 502 s on 8 vCPUs (AMD EPYC).", "ωB97X-D3(BJ) single points of a neutral and its cation, with the neutral's Hartree–Fock orbitals and G0W0 levels, in PySCF (20 atoms): 55 s on 4 vCPUs (AMD EPYC)."]}